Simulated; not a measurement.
{"formula": "BaNb(PO4)2", "space_group": "C2/m", "property": "altermagnetism and spin splitting", "method": {"name": "r²SCAN", "program": "dft", "known_error": "Its classing of a given order agreed with a second analysis for all 137 antiferromagnets in our tests, so it is as sure as the calculated order and structure."}, "notes": ["In the calculated order, spins are opposed in half of the Nb–Nb pairs at 4.97 Å and in all at 5.30 Å. The real crystal's pattern can be another.", "The remaining notes are on the crystal's structure and ground state.", "r²SCAN can choose the wrong magnetic order, or give one to a crystal that really has none."], "caution": "The crystal's structure or ground state is in some doubt; see the notes after the results.", "structure": {"cell": {"a": 8.402, "b": 5.304, "c": 7.913, "beta": 95.05}, "sites": [["Ba", "2a", 0, 0, 0], ["Nb", "2c", 0, 0, 0.5], ["P", "4i", 0.3668, 0, 0.7167], ["O", "4i", 0.2285, 0, 0.5732], ["O", "4i", 0.3106, 0, 0.8927], ["O", "8j", 0.0331, 0.2607, 0.3081]], "relaxed_in": "r²SCAN", "starting_structure": "a calculated one, made by putting other elements into a structure from the Materials Project or the Crystallography Open Database and relaxing it with the learned potential PET-OMat"}, "values": {"is_altermagnet": false, "largest_spin_moment_within_a_sphere_μB": 0.46}, "ground_state": {"method": "r²SCAN", "program": "dft", "energy_above_hull_meV_per_atom": 13, "magnetic_order": "antiferromagnetic"}, "notes_on_the_results": {"notes": ["It isn't an altermagnet, since a translation takes one spin's atoms to the other's, which makes the two spins' bands the same at every k-point. None of the orders that were searched is one.", "The remaining notes are on the crystal's structure and ground state.", "Without a U, the gap in r²SCAN of a compound with moments on an open d shell can be several times too narrow."]}}